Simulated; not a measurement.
{"formula": "Na2AmIO6", "space_group": "R-3", "property": "magnetic ground state among collinear orders", "method": {"name": "r²SCAN", "program": "dft", "known_error": "On compounds of Ce, Yb and the actinides in our tests, it told rightly whether a magnet has a net moment or is an antiferromagnet in 29 of 41, and gave moments to 30 of 43 that have no magnetic order."}, "notes": ["The moments are spins alone, and a site's is that within a sphere whose radius is about 0.4 of its atom's shortest bond.", "The values with spin–orbit coupling rest on a further run, with no atom moved and the spins started along c. All the others leave it out.", "Nearly all the compounds of Am from which the hull is built are copies of like elements' compounds, so a missing competing phase is likelier than usual.", "A partly filled 5f shell has several states in r²SCAN, and a calculation can end in one that is up to 0.1 eV per atom above the lowest, with another gap and another ranking of the magnetic orders. In our tests against measurement, r²SCAN bound trivalent americium too weakly, by about 0.8 eV for each Am atom, and tetravalent by 0.4. So it can make americium divalent where it really isn't.", "The moments on americium are the spins alone, without the orbital moment. In trivalent americium, the usual kind, the orbital moment cancels the spin, so americium may really have no moment.", "r²SCAN puts the filled 5f levels of americium too high and the empty ones too low, so the real gap may be much wider than r²SCAN's, as it was by 1.5 to 2 eV in our tests of three dioxides.", "The ground state's two gaps alone don't show whether spin–orbit coupling has inverted the bands.", "With spin–orbit coupling a gap in r²SCAN is usually too narrow, unless the bands are inverted, so it needn't be nearer the real one than the gap without."], "caution": "Some of these results are doubtful; see the notes after them.", "structure": {"cell": {"a": 5.769, "c": 13.891}, "sites": [["Na", "6c", 0, 0, 0.265], ["Am", "3a", 0, 0, 0], ["I", "3b", 0, 0, 0.5], ["O", "18f", 0.0453, 0.4275, 0.2452]], "relaxed_in": "r²SCAN", "starting_structure": "a guess, made by putting other elements into another crystal's structure, with its cell estimated from like compounds, by learned potentials and a fit to DFT's volumes"}, "values": {"magnetic_order": "ferromagnetic", "kind_of_order_is_decided_in_this_method": false, "net_moment_μB_per_formula_unit": 6.0, "magnetisation_T": 0.52, "site_moments_μB": {"Am": 5.37}, "with_spin_orbit": {"sizes_of_spin_moments_μB": {"Am": 5.17}, "net_spin_moment_μB_per_formula_unit": 5.82}, "without_it_on_the_same_k_points": {"sizes_of_spin_moments_μB": {"Am": 5.37}, "net_spin_moment_μB_per_formula_unit": 6.0}, "list_of_orders": [{"order": "spins opposed in 1/3 of the Am–Am pairs at 5.70 Å", "energy_meV_per_magnetic_atom": -0.1}, {"order": "spins opposed in 1/6 of the Am–Am pairs at 5.70 Å", "energy_meV_per_magnetic_atom": 0.0}, {"order": "parallel spins", "energy_meV_per_magnetic_atom": 0}, {"order": "spins opposed in 2/3 of the Am–Am pairs at 5.70 Å", "energy_meV_per_magnetic_atom": 1.8}, {"order": "spins opposed in all of the Am–Am pairs at 5.70 Å", "energy_meV_per_magnetic_atom": 4.5}]}, "ground_state": {"method": "r²SCAN", "program": "dft", "energy_above_hull_meV_per_atom": 81}, "notes_on_the_results": {"notes": ["By their coarse meshes of k-points, the list's energies can be several meV off.", "The magnetic order is undecided, since the lowest states are too close to rank with confidence. One of them has opposed spins and no net moment, and the values are for another.", "No state is clearly lower than this one, of those found from six collinear starts. The list's distances and energies, per Am, are from rougher runs with fewer k-points, on the structure relaxed from parallel spins. With the full k-points, and relaxed only where that promised a gain, the best other state lies 0.2 meV per Am lower. That is so slight that parallel spins are shown by convention. The gap depends on the order: in r²SCAN and on the same k-points, another state, with opposed spins and no net moment, has a gap that is 0.14 eV wider. The list leaves out further states, from +3.1 up."]}}